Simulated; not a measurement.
{"formula": "Zr2CrPd", "space_group": "P4/mmm", "property": "magnetocrystalline anisotropy and orbital moments", "method": {"name": "r²SCAN with spin–orbit coupling, in the projected form, by second variation, summed by tetrahedra", "program": "dft", "known_error": "On 20 ferromagnetic metals in our tests, given their measured structures and orders, it had the measured easy direction for 16 and the anisotropy constant within a factor of two for 10, but another order can reverse its sign. r²SCAN has no unique form for spins that can tilt. On 60 random magnets with small cells, in the DFT code but with smearing, older PAW data and coarser k-meshes, the spin–orbit part in its multicollinear form, which we trust less, differed from the projected form's by a median of 21%, and had the other sign for 6. In the projected form, second variation came within 10% of self-consistent runs for 56 of the 58 of those that had both."}, "notes": ["The anisotropy field is 2K/M, the magnetic hardness is √(K/μ₀M²), and the bound on the energy product is for a coercivity as large as that field.", "The anisotropy is for 0 K, and includes the dipolar energy. We haven't tested the orbital moments against measurements.", "The remaining notes are on the crystal's structure and ground state.", "r²SCAN puts the magnetic metals Cr, Fe and Co too low in energy beside many of their compounds, so one that has been made can seem unstable, most of all where that element is among its competing phases.", "r²SCAN can give a metal moments that are too large, or that the real one lacks, and can choose the wrong order."], "values": {"anisotropy_constant_MJ_per_m3": 0.31, "anisotropy_energy_meV_per_magnetic_atom": 0.14, "easy_axis": "c", "direction_is_clear_of_the_k_point_error": true, "anisotropy_field_T": 3.7, "magnetic_hardness_parameter": 3.02, "bound_on_the_energy_product_kJ_per_m3": 8, "spin_magnetisation_T": 0.21, "orbital_moments_μB": {"spins along c": {"Zr": -0.011, "Cr": -0.03, "Pd": 0.003}, "spins along a": {"Zr": -0.01, "Cr": -0.023, "Pd": 0.0}}}, "structure": {"cell": {"a": 3.232, "c": 6.952}, "sites": [["Zr", "2g", 0, 0, 0.2431], ["Cr", "1c", 0.5, 0.5, 0], ["Pd", "1d", 0.5, 0.5, 0.5]], "relaxed_in": "r²SCAN", "starting_structure": "a calculated one from the Alexandria database"}, "ground_state": {"method": "r²SCAN", "program": "dft", "energy_above_hull_meV_per_atom": 118, "magnetic_order": "ferromagnetic"}, "notes_on_the_results": {"notes": ["Spin–orbit coupling is added to the collinear state by second variation. In r²SCAN the spin moments within atomic spheres are Zr −0.34, Cr 2.30 μB. The magnetic atoms are taken to be those of Cr.", "The easy axis is c. Spins at right angles to it, along a, cost 0.139 meV per magnetic atom more, so K = 0.307 MJ/m³, to within about 0.013 from the k-points and how they are summed.", "In meV per magnetic atom, the energy along a less that along c is made of +0.169 from spin–orbit coupling in second variation with smearing, +0.002 from removing the smearing and −0.032 from the dipolar fields between the atoms (without a sample's shape). Half the change in each element's spin–orbit energy is Zr +0.039, Cr +0.092, Pd +0.036. That splits what two elements cause together equally between them, and would add up to the first part if second order were exact.", "Orbital moments are means over a site's atoms, projected on orthogonalised (Löwdin) atomic orbitals, in second variation, and positive where parallel to the atom's spin.", "The dipolar part is summed over the spin density of the run without spin–orbit coupling. It leaves out each atom's field on itself, taking an atom to be all the points that lie nearest to it. With touching spheres as the atoms, it would be −0.031 meV per magnetic atom, in place of −0.032.", "In its projected form, r²SCAN sees the spin density only along the direction that is being tested, so a tilt of the spins away from that direction has no exchange field.", "The finest k-mesh has 4,096 points. The directions' energies are summed on it by tetrahedra, which have no smearing but converge more slowly with the k-mesh. The density, the spin and orbital moments and the elements' shares have a Gaussian smearing of 0.1 eV. The PAW data and the cutoff, of 528 eV, are the defaults of the DFT code."]}, "run_times": {"this_property": ["r²SCAN single point (4 atoms, 512 k-points, spin-polarised): 7 s on 4 vCPUs (Intel Xeon).", "NumPy and SciPy, dipolar sum over the spin density: 1 s on 4 vCPUs (Intel Xeon).", "r²SCAN single point with force-theorem magnetic anisotropy, continued from the converged state (4 atoms, 512 k-points, 4,096-point k-mesh for the non-self-consistent bands, spin-polarised): 55 s on 4 vCPUs (Intel Xeon).", "Together these used 4.2 vCPU-minutes."]}}